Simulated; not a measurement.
{"formula": "CaLu1.75Al0.25O4", "space_group": "Pnma", "property": "random alloy", "of": {"alloy": "Ca(Lu1-xAlx)2O4", "x": 0.125}, "method": {"name": "r²SCAN on a special quasirandom cell of 112 atoms, at 0 K and without the entropy of mixing; the gap is HSE06's without spin–orbit coupling, self-consistent on one k-point, plus what a dense mesh adds in the end members, and with degenerate band edges averaged", "program": "The DFT code, and icet 4.0 for the arrangement", "known_error": "In our tests on crystals other than halides to which it gave 4 to 6 eV, HSE06 missed 14 measured band gaps by 0.4 eV on average, nearly always too narrow, and 28 edges of absorption by as much, either way."}, "notes": ["In our tests two codes' mixing energies differed by up to 1.3 meV per atom, which here would be 0.04 eV in the interaction parameter.", "The cell holds only 4 Al atoms, so it is a rough stand-in for a random alloy, above all for the bowing.", "The distances are means over each shared site's 6 nearest atoms.", "Al is spread evenly over 2 kinds of site, though real atoms may prefer one.", "The formation energy is relative to fcc Ca, hcp Lu (ferromagnetic in r²SCAN, unlike the real metal; the moments lower that metal by about 25 meV per Lu atom), fcc Al and O₂ molecules."], "structure": {"cell": {"a": 9.622, "b": 3.252, "c": 11.398}, "sites": [["Ca", "4c", 0.2462, 0.25, 0.1492], [{"Lu": 0.875, "Al": 0.125}, "4c", 0.0766, 0.25, 0.8883], [{"Lu": 0.875, "Al": 0.125}, "4c", 0.0762, 0.25, 0.3879], ["O", "4c", 0.078, 0.25, 0.5782], ["O", "4c", 0.2868, 0.25, 0.8223], ["O", "4c", 0.3718, 0.25, 0.5231], ["O", "4c", 0.4866, 0.25, 0.2837]], "relaxed_in": "r²SCAN", "starting_structure": "one between the relaxed CaLu2O4 and CaAl2O4, both begun in the structure of CaLu2O4, which is a measured one from the Crystallography Open Database"}, "values": {"band_gap_eV": 5.4, "band_gap_with_spin_orbit_eV": 5.21, "gap_type": "direct", "valence_top_at": "Γ", "conduction_bottom_at": "Γ", "bowing_at_this_x_eV": 1.09, "bowing_with_spin_orbit_eV": 1.22, "end_members_gaps_in_this_structure_eV": {"CaLu2O4": 5.35, "CaAl2O4": 6.75}, "mixing_energy_meV_per_atom": 30.0, "interaction_parameter_eV_per_shared_site": 0.961, "formation_energy_eV_per_atom": -3.571, "density_g_per_cm3": 7.77, "volume_Å3_per_atom": 12.74, "volume_above_vegards_law_percent": 0.9, "mean_nearest_neighbour_distances_Å": {"Lu–O": 2.23, "Al–O": 2.05}}, "ground_state": {"method": "r²SCAN", "program": "dft", "energy_above_hull_meV_per_atom": 63}, "notes_on_the_results": {"notes": ["The gap with spin–orbit coupling is HSE06's, less the 0.19 eV that the coupling takes from r²SCAN's gap in this cell.", "Among measured and predicted phases the hull is of Lu2O3 (Ia-3), CaO (Fm-3m) and Ca2Al2O5 (Ima2), and lies 33 meV per atom below the end members in this structure, from which the mixing energy is taken.", "The structure is the supercell's average, in CaLu2O4's symmetry, and the atoms lie up to 0.43 Å from its sites. A learned potential took the relaxation's first steps, and DFT finished it."]}, "run_times": {"this_property": ["r²SCAN single point, 3 runs (28 atoms): from 20 s to 33 s (both of those: 24 k-points, spin-polarised) on 4 vCPUs, summing to 81 s.", "r²SCAN relaxation, 2 runs (28 atoms): 21 s (24 k-points, 5 steps) and 49 s (20 k-points, 7 steps) on 4 vCPUs (Intel Xeon).", "r²SCAN single point with band energies, 2 runs (28 atoms, 24 k-points): 16 s (bands at 4 k-points) and 42 s (bands at 70 k-points) on 4 vCPUs (Intel Xeon 6975P-C).", "The learned potential PET-MAD, first guess at the structure, which DFT may not use (28 atoms): 15 s on 4 vCPUs (AMD EPYC).", "r²SCAN single point, 4 runs (28 atoms): from 11 s (32 k-points) to 23 s (40 k-points, spin-polarised) on 4 vCPUs (AMD EPYC), summing to 71 s.", "r²SCAN single point (28 atoms, 162 k-points): 7 s on 16 vCPUs (AMD EPYC).", "r²SCAN relaxation, 2 runs: 7 s (28 atoms, 40 k-points, 5 steps) and 3.1 min (112 atoms, 2×2×2 k-mesh, 9 steps) on 16 vCPUs (AMD EPYC).", "r²SCAN relaxation, 2 runs (28 atoms): 14 s (24 k-points, 2 steps) and 18 s (32 k-points, 6 steps) on 4 vCPUs (AMD EPYC).", "r²SCAN single point with band energies, 2 runs: 10 s (28 atoms, 40 k-points, bands at 78 k-points) and 23 s (112 atoms, 1 k-point, bands at 1 k-point) on 16 vCPUs (AMD EPYC).", "r²SCAN single point with band energies, 3 runs (28 atoms): from 9 s to 14 s (both of those: 4 k-points, bands at 1 k-point) on 4 vCPUs (AMD EPYC), summing to 34 s.", "The learned potential PET-MAD, relaxations of the shaken end members, with the choice of their supercell (112 atoms): 57 s on 4 vCPUs (AMD EPYC).", "HSE06 single point with band energies, 4 runs (28 atoms, bands at 1 k-point): from 14 s to 34 s (both of those: 4 k-points) on 16 vCPUs (AMD EPYC), summing to 88 s.", "icet and the learned potential PET-MAD, search for a special quasirandom structure, and its relaxation to start DFT from (112 atoms): 97 s on 4 vCPUs (AMD EPYC).", "r²SCAN+SOC single point with band energies, 2 runs (28 atoms, 4 k-points, bands at 1 k-point): 20 to 37 s each on 4 vCPUs (AMD EPYC).", "r²SCAN+SOC single point with band energies (112 atoms, 1 k-point, bands at 1 k-point): 92 s on 16 vCPUs (AMD EPYC).", "HSE06 single point with unfolded bands (112 atoms, 1 k-point, bands at 1 k-point): 29 min on 16 vCPUs (AMD EPYC).", "Together these used 10 vCPU-hours.", "Its runs, timed or not, include those on its pure end members."]}}